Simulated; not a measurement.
{"formula": "PuI2Br", "space_group": "Immm", "property": "refractive index and optical absorption", "method": {"name": "r²SCAN+rVV10 by independent particles, moved to HSE06's gap, without excitons, local fields, phonons or spin–orbit coupling", "program": "dft", "known_error": "We have no test on magnets, and in our tests on 54 other crystals with direct gaps over 1.2 eV, it missed the refractive index measured below the gap by 3% on average."}, "notes": ["Spin–orbit coupling, which is left out, splits a partly filled f shell, and may change the gap and this spectrum markedly.", "The onsets share the error of HSE06's gap. We have no test on such magnets, and in our tests on four magnetic dioxides of actinides HSE06 missed the measured gap by 0.3 eV on average.", "Coordinates of k are in the reciprocal axes of the conventional cell.", "The remaining notes are on the crystal's structure and ground state.", "A partly filled 5f shell has several states in r²SCAN, and a calculation can end in one that is up to 0.1 eV per atom above the lowest, with another gap and another ranking of the magnetic orders.", "r²SCAN puts the filled 5f levels of plutonium too high and the empty ones too low, so the real gap may be much wider than r²SCAN's, as it was by 1.5 to 2 eV in our tests of three dioxides.", "With spin–orbit coupling a gap in r²SCAN+rVV10 is usually too narrow, so it needn't be nearer the real one than the gap without.", "r²SCAN+rVV10 can choose the wrong magnetic order, or give one to a crystal that really has none."], "caution": "Some of these results are doubtful; see the notes after them.", "values": {"refractive_index_at_long_wavelengths": 1.97, "electronic_permittivity": 3.9, "refractive_index_at_589_nm": 2.04, "refractive_index_at_589_nm_by_polarisation": {"along a": 2.14, "along b": 1.99, "along c": 2.0}, "birefringence_at_long_wavelengths": 0.121, "birefringence_at_589_nm": 0.154, "abbe_number": null, "onset_of_direct_absorption_at_1_per_μm_eV": 3.19, "onset_above_band_gap_eV": 0.81, "onset_of_direct_absorption_at_10_per_μm_eV": 3.28, "direct_absorption_at_589_nm_per_μm": 0, "efficiency_of_an_ideal_solar_cell_0.5_μm_thick_by_direct_absorption_percent": 2.7}, "structure": {"cell": {"a": 4.457, "b": 5.747, "c": 12.916}, "sites": [["Pu", "2a", 0, 0, 0], ["I", "4j", 0.5, 0, 0.166], ["Br", "2d", 0.5, 0, 0.5]], "relaxed_in": "r²SCAN+rVV10", "starting_structure": "a calculated one from the Alexandria database"}, "ground_state": {"method": "r²SCAN+rVV10", "program": "dft", "energy_above_hull_meV_per_atom": 51, "magnetic_order": "ferromagnetic", "kind_of_order_is_decided_in_this_method": false}, "notes_on_the_results": {"notes": ["Every transition is moved up by 2.01 eV, which makes the least direct gap 2.89 eV, as in HSE06. The band gap in HSE06 is 2.38 eV, and without phonons nothing is absorbed between the two.", "The transition across r²SCAN+rVV10's least direct gap, at the zone-boundary point k = (0.5, 0.5, 0), is forbidden or nearly so: its Kane energy 2|p|²/m is under 0.01 eV. No transition at that point up to 3.0 eV higher has a mean Kane energy of 1 eV.", "The polarisations' onsets lie close together: their spread, from where one reaches 1 per μm to where all do, is 0.04 eV.", "Up to 10 eV, the mean ε₂, smoothed by 0.1 eV, has peaks of 1.5 at 3.4 eV, 4.7 at 6.7 eV and 6.6 at 9.5 eV.", "The mean index rises by 0.0635 from 656 to 486 nm, for an Abbe number of 16.4, which doesn't count, since with phonons the crystal would absorb some of that light across its indirect gap.", "Sunlight (AM1.5G) offers 7.7 mA/cm² above the band gap of 2.38 eV, of which a film 500 nm thick on a mirror, with no reflection at its front, absorbs 1.5 by direct transitions. With only the radiative loss of a perfect absorber with that gap, a film's efficiency would be 2.7%. With so indirect a gap a real film also absorbs with a phonon's help, as silicon does, and could be far more efficient. That is as uncertain as the absorption near the edge.", "The shift exceeds the gap that it corrects, so the strength of the absorption near the edge is uncertain. Where that absorption is strong, the index is uncertain too, even at long wavelengths. In a magnet one shift for all transitions is crude, and those within an ion's own shell, which colour many such crystals, are missing. Local fields would lower the index and the absorption most for light polarised perpendicular to its layers. In our tests on four layered semiconductors, that index less the one within the layers was 0.2 to 0.6 too high, so a large birefringence may be half the real one, and a small one many times too small or of the wrong sign. With Pu, spin–orbit coupling could lower the edge by anything from almost nothing to about 1.2 eV, and no value from this spectrum is corrected for that. If p, d or f levels of Pu and I form a band edge, spin–orbit coupling mixes them, which can brighten a weak or forbidden transition, though not one that parity forbids. r²SCAN+rVV10 misplaces the f levels of Pu, so the transitions from or to them are unreliable.", "The remaining notes are on the crystal's structure and ground state.", "The crystal's relaxation moved far from the starting structure.", "The crystal's relaxation began in space group C2/m with 4 atoms in the primitive cell, and ended within 0.03 Å of the higher symmetry of space group Immm.", "The ground state's moments on plutonium are the spins alone, without the orbital moments that spin–orbit coupling brings. The real moments on plutonium, and their order, may be quite different, or they may vanish.", "The magnetic order is undecided, since the lowest states are too close to rank with confidence.", "The gap depends on the order: in r²SCAN+rVV10 and on the same k-points, another state, with opposed spins and no net moment, has a gap that is 0.05 eV wider."]}, "run_times": {"this_property": ["HSE06 single point with band energies, 2 runs (4 atoms, 48 k-points, bands at 3 k-points, spin-polarised): 96 s to 2.5 min each on 16 vCPUs (Intel Xeon).", "PBEsol+U single point, 2 runs (4 atoms, 16 k-points, spin-polarised): 6 to 9 s each on 4 vCPUs (Intel Xeon).", "PBEsol+U search for the lowest filling of the orbitals (4 atoms, 16 k-points, spin-polarised, light settings): 20 s on 4 vCPUs (Intel Xeon).", "r²SCAN+rVV10 single point with independent-particle optics, 2 runs (4 atoms, 336 k-points, spin-polarised): 66 s (41 empty bands, k·p interpolation between the k-points) and 72 s (1 k-point for the optics, 20 empty bands) on 16 vCPUs.", "Together these used 1.7 vCPU-hours."]}}